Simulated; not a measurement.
{"formula": "Ba3Si2", "space_group": "Cmmm", "property": "magnetic ground state among collinear orders", "method": {"name": "r²SCAN", "program": "dft", "known_error": "On metals with no moment on V to Ni or in an f shell in our tests, it told rightly whether a magnet has a net moment or is an antiferromagnet in 4 of 7, gave moments to 7 of 18 that have no magnetic order, and made weak magnets' moments several times too large. Its competing phases and elements may have used any of our builds. Put on one zero, their energies agreed within 0.13 meV per atom in nine of ten, but about one magnetic run in fifty ended in another state."}, "notes": ["The moments are spins alone, and a site's is that within a sphere whose radius is about 0.4 of its atom's shortest bond.", "A label such as Ba1 counts that element's sites, in the structure's order."], "caution": "Some of these results are doubtful; see the notes after them.", "values": {"magnetic_order": "antiferromagnetic", "kind_of_order_is_decided_in_this_method": true, "net_moment_μB_per_formula_unit": 0.0, "list_of_orders": [{"order": "parallel spins (0.1 μB on Ba)", "energy_meV_per_magnetic_atom": -11.8}, {"order": "the ground state's order (spins opposed in all of the Ba1–Ba1 pairs at 5.09 Å)", "energy_meV_per_magnetic_atom": -5.7}, {"order": "no moments", "energy_meV_per_magnetic_atom": 0}]}, "structure": {"cell": {"a": 4.202, "b": 17.428, "c": 5.115}, "sites": [["Ba", "2a", 0, 0, 0], ["Ba", "4j", 0, 0.3445, 0.5], ["Si", "4i", 0, 0.2096, 0]], "relaxed_in": "r²SCAN", "starting_structure": "a calculated one from the Alexandria database"}, "ground_state": {"method": "r²SCAN", "program": "dft", "energy_above_hull_meV_per_atom": 113}, "notes_on_the_results": {"notes": ["By their coarse meshes of k-points, the list's energies can be several meV off.", "The crystal lies 113 meV per atom above another structure of this formula, one built by analogy with a form of Ba₃Sn₂, in space group P4_32_12.", "Spins are parallel out to 4.20 Å, and opposed in all of the Ba1–Ba1 pairs at 5.11 Å and in all at 6.62 Å. The spins form alternating (001) layers, 5.1 Å apart. Only some starts reach its moments, and DFT often gives such a metal moments that the real one lacks, so this one's may not be real.", "This is the lowest state found from seven collinear starts. The list's distances and energies, per magnetic atom, are from rougher runs with fewer k-points, on the structure relaxed from parallel spins. With the two compared states relaxed and with the full k-points, this state lies 9.5 meV per magnetic atom below the state without moments. The atoms that count as magnetic here are 1/3 of the Ba."]}}